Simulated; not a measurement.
{"formula": "NiPd6Cu", "space_group": "P4/mmm", "property": "Bader charges", "method": {"name": "r²SCAN, with Bader's analysis of the density", "program": "our DFT code", "known_error": "In our tests on over 100 crystals, our DFT code's and VASP's mean charges of an element differed by 0.01 e in the median, and by about 0.3 e at most, in perchlorates, where our DFT code's match a calculation with all the electrons."}, "notes": ["A Bader charge is not an oxidation state: in a salt it's usually smaller, and in an alloy it also counts how the atoms share the space.", "Our own script averages the atoms' charges, and gives any maximum of the density on a bond between two like atoms of a non-metal or metalloid to those atoms.", "Electrons between the atoms, as in an electride, count as an atom's unless the density has a maximum there.", "The remaining notes are on the crystal's structure and ground state.", "r²SCAN can give a metal moments that are too large, or that the real one lacks, and can choose the wrong order."], "values": {"mean_charges_e": {"Ni": 0.4, "Pd": -0.12, "Cu": 0.3}, "mean_basin_volumes_Å3": {"Ni": 11.0, "Pd": 15.1, "Cu": 11.2}}, "structure": {"cell": {"a": 3.844, "c": 7.631}, "sites": [["Ni", "1a", 0, 0, 0], ["Pd", "1c", 0.5, 0.5, 0], ["Pd", "1d", 0.5, 0.5, 0.5], ["Pd", "4i", 0, 0.5, 0.2479], ["Cu", "1b", 0, 0, 0.5]], "relaxed_in": "r²SCAN", "starting_structure": "a calculated one from the Alexandria database"}, "ground_state": {"method": "r²SCAN", "program": "our DFT code", "energy_above_hull_meV_per_atom": 29, "magnetic_order": "ferromagnetic"}, "run_times": {"this_property": ["Our DFT code, r²SCAN single point with Bader charges (8 atoms, 784 k-points, spin-polarised): 1.9 min on 4 vCPUs (AMD EPYC)."]}}